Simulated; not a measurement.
{"formula": "Y3AgAu", "space_group": "Cmcm", "property": "magnetic moments under pressure", "method": {"name": "r²SCAN, from cells of slightly less and more volume with the shape and atoms relaxed, at 0 K", "program": "dft", "known_error": "In our tests of r²SCAN on three strongly magnetic metals, the net moment's fall with pressure was within 12% of the measured one in two of them, but three times too small in YFe₂, and in 29 crystals whose d ln m/d ln V was 1 or more, another meta-GGA found no magnetic order in half, and typically differed by a factor of two in the rest."}, "notes": ["The values leave out spin–orbit coupling.", "The remaining notes are on the crystal's structure and ground state.", "r²SCAN can give a metal moments that are too large, or that the real one lacks, and can choose the wrong order."], "structure": {"cell": {"a": 5.104, "b": 19.49, "c": 5.105}, "sites": [["Y", "4c", 0, 0.0659, 0.25], ["Y", "4c", 0, 0.2498, 0.25], ["Y", "4c", 0, 0.4333, 0.25], ["Ag", "4c", 0, 0.8449, 0.25], ["Au", "4c", 0, 0.6579, 0.25]], "relaxed_in": "r²SCAN", "starting_structure": "a calculated one from the Alexandria database"}, "values": {"log_moment_slope_with_log_volume": -0.38, "hydrostatic_bulk_modulus_GPa": 68.2}, "ground_state": {"method": "r²SCAN", "program": "dft", "energy_above_hull_meV_per_atom": 60, "magnetic_order": "antiferromagnetic"}, "notes_on_the_results": {"notes": ["With 2% less and more volume (steps of 0.02 in ln V), and the shape and atoms relaxed, in the same magnetic order, the pressure changes by +1.42 and −1.31 GPa, which is a bulk modulus of 68.2 GPa. Each 1% of volume changes a by 0.33%, b by 0.35% and c by 0.32%.", "The integral of the spin density's size, which is 0.28 μB per atom, changes by +0.73% when squeezed and by −0.80% when stretched, so d ln m/d ln V is −0.38."]}, "run_times": {"this_property": ["r²SCAN relaxation in a fixed cell, 6 runs (20 atoms, 196 k-points, spin-polarised): from 56 s (1 step) to 3.1 min (4 steps) on 16 vCPUs, summing to 11 min."]}}